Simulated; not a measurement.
{"formula": "CrTa2O6", "space_group": "C2/m", "property": "effective masses", "method": {"name": "r²SCAN+U without spin–orbit coupling or phonons, as the bare bands' conductivity masses, averaged over each edge's carriers at 300 K", "program": "The DFT code and BoltzTraP2 26.3.1"}, "notes": ["A carrier's mass is the harmonic mean over directions.", "The distance to the next band is the least at one k-point, among the states within 0.1 eV of the edge.", "Spin–orbit coupling on its heavy atoms can change the masses markedly.", "The moments are held in their order, which a real crystal may have lost at 300 K. Another order, even of nearly the same energy, can halve or double a heavy mass.", "Values are capped at 50 mₑ. A heavier mass is only rough, and the interpolation's noise can make it far too light.", "These masses can depend strongly on the U, and with the same U two codes differed by a quarter in one of our tests. Real carriers in such a crystal may hop as small polarons, which are left out.", "The remaining notes are on the crystal's structure and ground state.", "In our tests on oxides, the gap in r²SCAN with a U missed measured ones by 0.5 eV on average, and was about as often too wide as too narrow.", "r²SCAN+U can choose the wrong magnetic order, or give one to a crystal that really has none."], "caution": "Some of these results are doubtful; see the notes after them.", "values": {"electron_mass_mₑ": 4.2, "electron_masses_by_direction_mₑ": {"along a": 2.6, "along b": 4.1, "normal to the ab plane": 12}, "electron_density_of_states_mass_mₑ": 8.2, "effective_density_of_conduction_states_at_300_K_per_cm3": 5.9e+20, "distance_to_the_next_conduction_band_of_its_spin_eV": 0.32, "hole_mass_mₑ": 25, "hole_masses_by_direction_mₑ": {"along b": 9.4, "along a": "over 50", "normal to the ab plane": "over 50"}, "hole_density_of_states_mass_mₑ": 18, "effective_density_of_valence_states_at_300_K_per_cm3": 2e+21, "distance_to_the_next_valence_band_of_its_spin_eV": 0.82}, "structure": {"cell": {"a": 9.839, "b": 3.787, "c": 6.642, "beta": 115.02}, "sites": [["Cr", "2a", 0, 0, 0], ["Ta", "4i", 0.1823, 0, 0.6421], ["O", "4i", 0.014, 0, 0.7052], ["O", "4i", 0.3023, 0, 0.431], ["O", "4i", 0.3466, 0, 0.9045]], "relaxed_in": "r²SCAN+U (U = 1 eV on Cr)", "starting_structure": "a calculated one from the Alexandria database"}, "ground_state": {"method": "r²SCAN+U", "program": "dft", "energy_above_hull_meV_per_atom": 72, "magnetic_order": "antiferromagnetic"}, "notes_on_the_results": {"notes": ["Holes: 9.44 mₑ along b, 88 along a and 1700 normal to the ab plane, with a harmonic mean of 25.5. Their density-of-states mass, with all bands and valleys, is 18.4 mₑ. At the edge's own wavevector, the next band of its spin lies 0.90 eV lower. Among the states within 0.1 eV of the edge, that vertical distance falls to about 0.82 eV.", "HSE06 puts a band edge in another valley, so the masses may differ from these.", "The gap of these bands, 1.60 eV, is well under HSE06's, 2.85, but HSE06 can overstate the gaps of such compounds, so either may be the nearer.", "The magnetic cell is twice as large as the crystal's primitive cell. That folds the bands, so the next band can be the same one, brought from another wavevector.", "The remaining notes are on the crystal's structure and ground state.", "Another structure of this formula, one from the Materials Project in space group P-1, lies 50 meV per atom below the crystal.", "Another structure of this formula, one from the Materials Project in space group P4_2/mnm, lies 46 meV per atom below the crystal.", "The lowest calculated mixture of competing phases rests on the fitted energy of Cr, with which that metal's compounds are usually off by 0.1 eV for each of its atoms, and seldom by over 0.3. Alloys and other metal-rich compounds of Cr are left out in r²SCAN+U, and one of them might lower the mixture."], "on_the_method": {"known_error": "We have no test on magnets or on bands as narrow as its electrons' and holes', whose masses depend strongly on the functional and the U, and whose real carriers often hop as small polarons."}}, "run_times": {"this_property": ["r²SCAN+U single point with band energies, 6 runs (18 atoms, 200 k-points, spin-polarised): from 8 s (bands at 43 k-points) to 81 s (bands at 320 k-points) on 16 vCPUs, summing to 4.3 min.", "BoltzTraP2, band interpolation and Boltzmann transport (18 atoms, 8 bands, 383 irreducible k-points): 8 s on 4 vCPUs (AMD EPYC).", "Together these used 70 vCPU-minutes."]}}